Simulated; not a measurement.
{"formula": "NaYP2O7", "space_group": "P2_1", "property": "electronic permittivity and Born charges", "method": {"name": "HSE06 perturbation theory, with the ions held, on the structure from r²SCAN", "program": "dft", "known_error": "In our tests of HSE06 on 19 crystals without moments, the electronic permittivity was typically 2% from the measured one, and at worst 35% too low."}, "notes": ["The indices and the reflectance, at normal incidence, hold well below the gap and above the vibrations, and the polarisability is by Clausius and Mossotti's relation. A single permittivity is a mean over directions, and the single index and the reflectance follow from the mean electronic permittivity. The principal indices are listed lowest first, and the birefringence is their spread.", "Tensors have x along a and y in the plane of a and b, and a Born tensor is that of the atom at its site's listed position, with a row for each direction of the field. An element's sites are numbered in the structure's order.", "The structure's stability wasn't tested in HSE06.", "The remaining notes are on the crystal's structure and ground state.", "The gap in r²SCAN is typically 20 to 30% too narrow, by our tests."], "structure": {"cell": {"a": 7.081, "b": 5.326, "c": 8.679, "beta": 110.75}, "sites": [["Na", "2a", 0.1647, 0, 0.0526], ["Y", "2a", 0.2069, 0.5043, 0.7518], ["P", "2a", 0.1262, 0.5266, 0.3141], ["P", "2a", 0.4498, 0.478, 0.1887], ["O", "2a", 0.0233, 0.7451, 0.2018], ["O", "2a", 0.035, 0.2798, 0.2326], ["O", "2a", 0.1264, 0.5599, 0.4865], ["O", "2a", 0.2872, 0.5614, 0.0288], ["O", "2a", 0.3581, 0.1304, 0.7675], ["O", "2a", 0.3599, 0.5322, 0.3321], ["O", "2a", 0.4888, 0.1965, 0.1903]], "relaxed_in": "r²SCAN", "starting_structure": "a measured one from the Crystallography Open Database"}, "values": {"electronic_permittivity": 2.45, "refractive_index": 1.56, "principal_refractive_indices": [1.557, 1.56, 1.577], "birefringence": 0.02, "reflectance_below_the_gap": 0.048, "electronic_polarisability_Å3_per_formula_unit": 11.9, "electronic_permittivity_tensor": [[2.47, 0, -0.03], [0, 2.43, 0], [-0.03, 0, 2.44]], "born_charges_e": [{"site": "Na", "mean": 1.13, "tensor": [[1.13, 0.02, -0.06], [0.04, 1.15, 0.02], [-0.02, -0.01, 1.11]]}, {"site": "Y", "mean": 3.88, "tensor": [[3.7, -0.13, -0.05], [0.18, 3.92, 0.01], [0.11, -0.1, 4.02]]}, {"site": "P1", "mean": 3.65, "tensor": [[3.82, -0.01, 0.3], [-0.06, 3.45, -0.05], [-0.78, 0.11, 3.66]]}, {"site": "P2", "mean": 3.56, "tensor": [[3.92, -0.31, -0.46], [0.3, 3.48, 0.06], [0.25, -0.15, 3.27]]}, {"site": "O1", "mean": -1.74, "tensor": [[-1.69, 0.62, -0.15], [0.58, -2.09, 0.44], [-0.01, 0.39, -1.43]]}, {"site": "O2", "mean": -1.74, "tensor": [[-1.66, -0.65, -0.14], [-0.67, -2.25, -0.37], [-0.01, -0.38, -1.32]]}, {"site": "O3", "mean": -1.8, "tensor": [[-1.14, 0.05, 0.36], [0.03, -1.08, -0.02], [0.54, 0.02, -3.18]]}, {"site": "O4", "mean": -1.73, "tensor": [[-1.36, 0.15, -0.14], [0.04, -1.23, 0.19], [-0.31, 0.2, -2.6]]}, {"site": "O5", "mean": -1.75, "tensor": [[-2.06, 0.87, -0.24], [0.83, -2.12, 0.19], [-0.34, 0.22, -1.06]]}, {"site": "O6", "mean": -1.76, "tensor": [[-2.97, 0.19, 0.68], [0.12, -0.92, -0.1], [0.76, -0.1, -1.4]]}, {"site": "O7", "mean": -1.69, "tensor": [[-1.69, 0.67, -0.11], [0.56, -2.31, 0.1], [-0.19, 0.11, -1.07]]}]}, "ground_state": {"method": "r²SCAN", "program": "dft", "energy_above_hull_meV_per_atom": 21, "magnetic_order": "none"}, "run_times": {"this_property": ["HSE06 single point (22 atoms, 12 k-points): 15 s on 16 vCPUs (AMD EPYC).", "HSE06 DFPT permittivity and Born charges with their ground state (22 atoms, 12 k-points, further k-points of its own for the field's response): 66 s on 16 vCPUs (AMD EPYC).", "Together these used 22 vCPU-minutes."]}}